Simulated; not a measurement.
{"formula": "CaLa2Ag", "space_group": "Immm", "property": "electric field gradients and quadrupole couplings", "method": {"name": "r²SCAN", "program": "dft", "known_error": "In our tests on 74 crystals, 83 quadrupole couplings of various elements lay typically 10% from the measured ones, and within 25% four times in five, though small ones can be far off."}, "notes": ["The gradients are for atoms at rest. Vzz is the tensor's principal value of largest size. A coupling is the size of eQVzz/h, for the isotope's tabulated quadrupole moment Q (Stone, IAEA, INDC(NDS)-0833, 2021)."], "caution": "Some of these results are doubtful; see the notes after them.", "structure": {"cell": {"a": 3.638, "b": 5.543, "c": 12.759}, "sites": [["Ca", "2a", 0, 0, 0], ["La", "4j", 0.5, 0, 0.294], ["Ag", "2c", 0.5, 0.5, 0]], "relaxed_in": "r²SCAN", "starting_structure": "a calculated one from the Alexandria database"}, "values": {"sites": {"Ca": {"Vzz_1e21_V_per_m2": 1.74, "asymmetry": 0.17, "isotope": "43Ca", "quadrupole_coupling_size_MHz": 1.72, "highest_NQR_line_MHz": 0.367}, "La": {"Vzz_1e21_V_per_m2": -18.6, "asymmetry": 0.23, "Vzz_axis": "along c", "isotope": "139La", "quadrupole_coupling_size_MHz": 92.5, "highest_NQR_line_MHz": 19.7}, "Ag": {"Vzz_1e21_V_per_m2": -5.05, "asymmetry": 0.04}}}, "ground_state": {"method": "r²SCAN", "program": "dft", "energy_above_hull_meV_per_atom": 73, "magnetic_order": "none"}, "notes_on_the_results": {"notes": ["At Ca and Ag, a coarser mesh of k-points may change the gradient by up to a quarter, or by 0.04 × 10²¹ V/m² where it is small."]}, "run_times": {"this_property": ["r²SCAN single point with electric field gradients, 2 runs (4 atoms): 11 s (3,072 k-points) and 40 s (8,000 k-points) on 16 vCPUs (Intel Xeon)."]}}